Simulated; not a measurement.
{"formula": "BaHgSe2", "space_group": "Pmc2_1", "property": "point defect", "of": {"defect": "N on Se's site", "site": ["Se", "2b", 0.5, 0.0164, 0.2755]}, "method": {"name": "r²SCAN+rVV10 supercell at one k-point, searched from several starting structures in PBEsol, corrected for its size, and set against HSE06's band edges", "program": "VASP 6.6.1, with our DFT code for the band edges and the permittivity, and pydefect 0.10.1 for the correction", "known_error": "Twenty-four acceptors' levels were 0.26 eV from measured ones on average, and mostly too deep; formation energies were 0.5 eV off for Schottky and Frenkel pairs, nearly all in halides, and a like calculation of neutral oxygen vacancies was 0.8 eV off."}, "notes": ["Charges from +3 to −1 were calculated, in a supercell of 64 atoms whose images lie 11.6 Å apart. There, at one mean-value k-point, away from Γ, VASP relaxed 22 defect structures with PBEsol, and then, with r²SCAN+rVV10, the best at each charge that the defect held. A relaxation stops, often at its first step in the second functional, once it is predicted to gain under 4 meV more in the first or 8 meV in the second, and that gain is counted. One that runs out of steps may have up to 50 meV left. The size correction (after Kumagai and Oba) uses a static permittivity of 13.6 to 16.4 by axis. Of three sites it is on the one that is lowest at a charge of −1, by 0.08 and 0.18 eV in PBEsol. Its other charges were started only there, and on another site its levels may differ. Of the four sites that Se has, only three were calculated.", "N₂ is taken as no richer than at 1000 K and 1 bar, and all else is at 0 K.", "The remaining notes are on the crystal's structure and ground state.", "Without spin–orbit coupling, a narrow gap in r²SCAN+rVV10 of a compound of Sb, Te, Hg or Tl can be too wide as well as too narrow."], "structure": {"cell": {"a": 4.374, "b": 14.906, "c": 7.608}, "sites": [["Ba", "2a", 0, 0.1012, 0], ["Ba", "2a", 0, 0.3916, 0.3201], ["Hg", "2b", 0.5, 0.1433, 0.5066], ["Hg", "2b", 0.5, 0.3515, 0.8395], ["Se", "2a", 0, 0.2263, 0.621], ["Se", "2b", 0.5, 0.0164, 0.2755], ["Se", "2b", 0.5, 0.2603, 0.1116], ["Se", "2b", 0.5, 0.4701, 0.6113]], "relaxed_in": "r²SCAN+rVV10", "starting_structure": "a measured one from the Crystallography Open Database"}, "values": {"host_band_gap_eV": 1.56, "stable_charges": [2, 1, 0, -1], "transition_levels": [{"charges": "+2/+1", "above_valence_band_eV": 0.36, "below_conduction_band_eV": 1.21}, {"charges": "+1/0", "above_valence_band_eV": 0.65, "below_conduction_band_eV": 0.91}, {"charges": "0/-1", "above_valence_band_eV": 0.69, "below_conduction_band_eV": 0.88}], "formation_energy_with_fermi_level_at_valence_band_top_eV": {"+3": 4.07, "+2": 3.48, "+1": 3.83, "0": 4.49, "-1": 5.17}, "formation_energy_with_fermi_level_in_mid_gap_eV": 4.39, "growth_for_these_energies": {"favours_the_defect": "most", "chemical_potentials_from_elements_at_0_K_eV": {"N": -1.03, "Se": -0.63}, "in_equilibrium_with": ["elemental Hg", "N₂ gas at 1000 K and 1 bar", "solid Ba₂HgSe₃ (structure by analogy)"]}, "unpaired_electrons": {"+2": 1, "+1": 0, "0": 1, "-1": 0}, "capture_of_a_carrier": {"charge_before": 0, "captures": "electron", "zero_phonon_line_eV": 0.88, "relaxation_energy_eV": 0.46, "mean_phonon_energy_meV": 17, "huang_rhys_factor": 26.2, "classical_barrier_to_nonradiative_capture_eV": 0.1, "emission_peak_if_radiative_eV": 0.42, "emission_width_at_300_K_eV": 0.37}}, "ground_state": {"method": "r²SCAN+rVV10", "program": "our DFT code", "energy_above_hull_meV_per_atom": 0, "magnetic_order": "none"}, "notes_on_the_results": {"notes": ["Aligned by the mean electrostatic potential, HSE06's valence-band top lies 0.25 eV below r²SCAN+rVV10's, and its conduction-band bottom 0.16 eV above r²SCAN+rVV10's, whose gap is 1.15 eV with the supercell's settings. These values leave out spin–orbit coupling, which narrows the ground state's gap by 0.08 eV. Unless it is said below, a deep level stays put while those edges move, so its depth changes by that edge's shift.", "At a charge of −1, it has 2 Hg at 2.08 to 2.20 Å and 2 Ba at 2.71 Å, where Se had 2 Hg at 2.58 to 3.14 Å and 4 Ba at 3.28 Å (of which 2 Ba are now 3.76 to 3.79 Å away), and lies 0.6 Å off the site, and 2 Hg atoms have moved 1.0 to 1.2 Å towards the defect's site. At a charge of 0, with one unpaired electron and 77% of the atoms' spin on one N, it has 2 Hg at 2.14 to 2.29 Å and 2 Ba at 2.89 to 2.94 Å, where Se had 2 Hg at 2.58 to 3.14 Å and 4 Ba at 3.28 Å (of which 2 Ba are now 3.60 to 3.74 Å away), and lies 0.4 Å off the site, and 2 Hg atoms have moved 0.9 Å towards the defect's site. At a charge of +1, it has 1 Se at 1.92 Å, 1 Hg at 2.22 Å and 2 Ba at 2.66 Å, where Se had 2 Hg at 2.58 to 3.14 Å and 4 Ba at 3.28 Å (of which 2 Ba are now 4.98 Å away and 1 Hg is now 4.56 Å away), and lies 2.0 Å off the site. At a charge of +2, with one unpaired electron and 73% of the atoms' spin on one N, it has 1 Se at 1.83 Å, 1 Hg at 2.34 Å and 2 Ba at 2.82 Å, where Se had 2 Hg at 2.58 to 3.14 Å and 4 Ba at 3.28 Å (of which 2 Ba are now 5.14 to 5.17 Å away and 1 Hg is now 4.81 Å away), and lies 2.2 Å off the site.", "At a charge of 0 the defect can capture an electron from the conduction-band bottom, which frees 0.88 eV. The atoms then move, by 6.5 amu^½ Å in mass-weighted distance, and give 0.46 eV to phonons, so the emission peaks at 0.42 eV. Of that relaxation, 0.12 eV is the correction for the cell's size, mostly for the ions' polarisation beyond it. The motion and its forces are only those within the cell. By the forces that set off that motion, the phonons' mean energy is 17 meV, and so the Huang–Rhys factor is 26. That makes the band 0.21 eV wide at half its height in the cold, and 0.37 eV at 300 K. The two states' parabolas cross 0.10 eV up, which is the classical barrier to capture without light. Any error in HSE06's gap passes into these energies. Stiff modes rule the phonons' mean energy, so the Huang–Rhys factor is a lower bound. In our tests in GaN, this method's emission peaks were 0.15 to 0.9 eV too low.", "At a charge of +3, where it isn't stable, the last carriers may be the band's own, which only so small a cell holds near the defect. The charge 0 is stable by only 0.02 eV, which is within this method's error, so it may not be stable at all. At a charge of +1 and +2 it has moved so far that it is really an interstitial beside a vacancy. Only the nearest neighbours are listed, so longer bonds may be left out."]}, "run_times": {"this_property": ["Our DFT code, r²SCAN single point, 2 runs (16 atoms): 19 s (24 k-points) and 53 s (80 k-points) on 4 vCPUs (AMD EPYC).", "Our DFT code, r²SCAN single point with band energies (16 atoms, 24 k-points, bands at 44 k-points): 22 s on 16 vCPUs (Intel Xeon).", "Our DFT code, r²SCAN single point with band energies, 2 runs (16 atoms, 24 k-points): 22 s (bands at 7 k-points) and 26 s (bands at 8 k-points) on 4 vCPUs (AMD EPYC).", "Our DFT code, HSE06 single point with band energies (16 atoms, 30 k-points, bands at 2 k-points): 3.6 min on 32 vCPUs (Intel Xeon).", "Our DFT code, r²SCAN single point with band energies (16 atoms, 40 k-points, bands at 4 k-points): 28 s on 4 vCPUs (AMD EPYC).", "Our DFT code, r²SCAN DFPT Γ-point phonons, permittivity and Born charges with their ground state (16 atoms, 60 k-points, 180-point k-mesh for the density and further k-points of its own for the field's response): 4.5 min on 16 vCPUs (AMD EPYC).", "pydefect, finite-size charge corrections, 33 runs: 2 to 4 s each on 4 vCPUs, summing to 83 s.", "Its runs, timed or not, include those on the perfect crystal, and any on an element, but not those behind its hull of competing phases."]}}